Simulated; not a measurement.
{"material": "Au on CdSe(0001)", "family": "semiconductors under one contact", "design": {"semiconductor": "CdSe", "face": "(0001)", "contact": "Au"}, "name": "Au on CdSe(0001)", "semiconductor": "CdSe", "semiconductor_face": "(0001)", "contact": "Au", "contact_structure": "fcc", "contact_space_group": "Fm-3m", "spin": "none, so any magnetic order is left out", "terminating_element": null, "segregated_element": null, "method": "Periodic cells of alternating semiconductor and contact, each with two interfaces and its own orientation of the contact, which takes the strain. The learned potential PET-MAD chose each cell's endings and arrangement. Our DFT code then relaxed all but the semiconductor's middle in r²SCAN (PAW, 480 eV). A barrier joins r²SCAN's Fermi level to the bulk's HSE06 band edges through the electrostatic potential in that middle, with spin–orbit coupling in the valence edge. It is the named face's, and the interface energy is the mean of that face's and the opposite one's. The interface energy is against the bulk semiconductor and the strained contact, whose strain energy is the learned potential's, at the chemical potentials given, and against the pure element for any added atoms. A relaxation has settled once its forces are under 0.12 eV/Å and the next step promises under 0.03 eV, or once they are under 0.35 eV/Å and two steps have gained under 0.03 eV.", "check_against_measurements": {"summary": "The calculated electron barriers were compared with 84 published values, for cleanly laid metals and a few silicides on 16 semiconductors, and their difference between two semiconductors under one contact was 0.42 eV off (root mean square), or 0.38 eV without two partly finished cases. Diamond, SiC, GaN and ZnO were then set aside, as their barriers had been 0.6 to 1.2 eV off in separate checks of changing the contact, and on the other eleven it was 0.30 eV off, against 0.58 eV for predicting none, with barriers that were 0.16 eV too low on average, and nearly 0.4 eV on ZnS, ZnTe and CdTe. The difference between two contacts on one III–V crystal was worse than predicting none, and so was that between two nitrides or other such compounds on Si or Ge. On Ge, counting a later comparison, six of the seven contacts that were calculated under 0.35 eV measure 0.49 to 0.60. The ordered alloys, InAs, GaSb, AlSb, AlP, BP, BAs, BeTe, CdSe, the polar faces of CdS, compound contacts on any of these but Si and Ge, hole barriers, interface energies and the effect of changing the face are unchecked.", "properties": {"electron barrier": {"bar": "missed, with an error in a change of 0.42 eV, against a bar of 0.40 and 1.50 for predicting no change, once two partly finished cases are counted", "least_change_taken_as_resolved": "0.45 eV"}}, "failed": {"a barrier's change between two contacts on one III–V crystal": "an error in a change of 0.22 eV, against a bar of 0.40 and 0.17 for predicting no change", "a barrier's change between two nitrides or other such compounds on Si or Ge": "an error in a change of 0.36 eV, against a bar of 0.40 and 0.26 for predicting no change"}}, "notes": ["every interface is clean and at 0 K; the search lets the outer 3 to 4 Å of each crystal mix, which for a reactive metal can take up most or all of the contact, as that may be only 11 Å thick", "the search is short and can miss the lowest arrangement, and the barriers have no image lowering or band bending", "VASP supplied the band edges' small steps from the k-mesh to the true extrema, and the spin–orbit shift", "the search could add or remove outer atoms, so the element that meets the contact needn't be the one that usually ends this face", "the k-mesh is shifted to leave out the zone's centre, so states at a band's very edge aren't sampled; a negative barrier means that the Fermi level lies in the band, and its size is rough"], "electron_barrier_eV": 0.58, "hole_barrier_eV": 0.84, "hse06_band_gap_eV": 1.41, "interface_energy_J_per_m2": 0.6, "values_are": "means over the cells", "cells_without_a_result": 0, "barrier_standard_error_eV": 0.1, "barrier_standard_error_is": "from the 0.14 eV by which such a contact's cells usually scatter", "chemical_potentials_against_the_elements_eV": {"Cd": -0.76, "Se": -0.76, "Au": 0.0}, "cells": [{"contact_face": "(111)", "contact_strains_percent": [-0.6, -0.6], "area_angstrom2": 65.4, "formula": "Au55Cd31Se28", "electron_barrier_eV": 0.54, "hole_barrier_eV": 0.88, "interface_energy_J_per_m2": 0.6, "k_mesh": [4, 4, 1], "largest_force_eV_per_angstrom": 0.045, "relaxation_settled": true, "thickest_mixed_layer_angstrom": 0.0, "contact_atoms": 55, "contact_atoms_over_3.6_angstrom_from_the_semiconductors": 37, "structure_from_the_learned_potential": {"lattice_angstrom": [[8.692, 0.0, 0.0], [-4.346, 7.528, 0.0], [0.832, -2.886, 41.678]], "species": ["Au", "Au", "Au", "Au", "Au", "Au", "Au", "Au", "Au", "Au", "Au", "Au", "Au", "Au", "Au", "Au", "Au", "Au", "Cd", "Cd", "Cd", "Au", "Se", "Se", "Se", "Se", "Cd", "Cd", "Cd", "Cd", "Se", "Se", "Se", "Se", "Cd", "Cd", "Cd", "Cd", "Se", "Se", "Se", "Se", "Cd", "Cd", "Cd", "Cd", "Se", "Se", "Se", "Se", "Cd", "Cd", "Cd", "Cd", "Se", "Se", "Se", "Se", "Cd", "Cd", "Cd", "Cd", "Se", "Se", "Se", "Se", "Cd", "Cd", "Cd", "Cd", "Se", "Se", "Se", "Se", "Cd", "Cd", "Cd", "Cd", "Au", "Au", "Au", "Au", "Au", "Au", "Au", "Au", "Au", "Au", "Au", "Au", "Au", "Au", "Au", "Au", "Au", "Au", "Au", "Au", "Au", "Au", "Au", "Au", "Au", "Au", "Au", "Au", "Au", "Au", "Au", "Au", "Au", "Au", "Au", "Au"], "cartesian_positions_angstrom": [[2.144, 6.251, -16.48], [6.484, 3.737, -16.478], [5.038, 6.243, -16.471], [7.931, 1.234, -16.471], [5.024, 1.241, -16.455], [3.592, 3.721, -16.458], [0.679, 3.728, -16.453], [2.148, 1.233, -16.457], [-0.772, 6.243, -16.448], [2.152, 4.628, -14.042], [0.74, 7.074, -14.034], [5.0, 4.593, -14.001], [6.479, 2.03, -13.994], [0.638, 2.071, -14.02], [3.553, 7.068, -13.98], [-2.231, 7.037, -14.014], [-0.71, 4.603, -13.941], [3.635, 2.098, -13.852], [6.44, 3.727, -11.832], [1.939, 3.107, -11.8], [3.658, 0.142, -11.796], [0.698, 0.41, -11.774], [0.033, 0.023, -9.379], [2.153, 3.764, -9.292], [4.331, -0.01, -9.288], [6.501, 3.756, -9.258], [2.212, 6.3, -8.429], [4.312, 2.494, -8.386], [-2.207, 6.292, -8.382], [-0.002, 2.476, -8.382], [2.173, 6.273, -5.757], [4.346, 2.509, -5.757], [-2.173, 6.273, -5.757], [0.0, 2.509, -5.757], [0.0, 0.0, -4.877], [6.519, 3.764, -4.877], [0.0, 7.528, -4.877], [2.173, 3.764, -4.877], [0.0, 0.0, -2.212], [6.519, 3.764, -2.212], [0.0, 7.528, -2.212], [2.173, 3.764, -2.212], [2.173, 6.273, -1.332], [4.346, 2.509, -1.332], [-2.173, 6.273, -1.332], [0.0, 2.509, -1.332], [2.173, 6.273, 1.332], [4.346, 2.509, 1.332], [-2.173, 6.273, 1.332], [0.0, 2.509, 1.332], [0.0, 0.0, 2.212], [6.519, 3.764, 2.212], [0.0, 7.528, 2.212], [2.173, 3.764, 2.212], [0.0, 0.0, 4.877], [6.519, 3.764, 4.877], [0.0, 7.528, 4.877], [2.173, 3.764, 4.877], [2.173, 6.273, 5.757], [4.346, 2.509, 5.757], [-2.173, 6.273, 5.757], [0.0, 2.509, 5.757], [2.178, 6.27, 8.412], [4.351, 2.503, 8.425], [-2.173, 6.267, 8.414], [0.0, 2.5, 8.413], [2.17, 3.761, 9.28], [0.003, 7.514, 9.288], [-2.162, 3.762, 9.297], [4.35, 7.522, 9.297], [2.144, 3.769, 11.954], [-0.006, 7.484, 11.962], [4.33, 7.52, 11.964], [-2.142, 3.777, 11.97], [4.346, 2.502, 12.689], [0.008, 2.482, 12.956], [-2.204, 6.288, 12.955], [2.178, 6.263, 12.957], [-4.292, 7.519, 15.384], [0.057, 5.011, 15.415], [1.502, 2.498, 15.429], [2.955, 5.01, 15.431], [-1.396, 7.52, 15.434], [5.848, -0.004, 15.438], [-2.845, 5.009, 15.441], [-1.4, 2.501, 15.444], [4.396, 2.5, 15.479], [1.507, 0.837, 17.903], [4.405, 5.859, 17.902], [7.306, 0.836, 17.904], [2.95, 3.35, 17.91], [5.86, 3.349, 17.91], [4.405, 0.831, 17.911], [1.504, 5.853, 17.921], [0.061, 3.352, 17.92], [-1.384, 5.854, 17.921], [-2.833, 6.699, 20.343], [0.066, 1.68, 20.342], [2.962, 6.698, 20.342], [-1.385, 4.189, 20.354], [5.858, 1.68, 20.343], [0.064, 6.699, 20.354], [4.41, 4.189, 20.339], [2.961, 1.68, 20.347], [1.514, 4.188, 20.358], [0.069, 0.012, 22.765], [-1.379, 2.52, 22.768], [5.861, 0.01, 22.77], [-2.831, 5.029, 22.775], [4.414, 2.52, 22.773], [2.965, 0.012, 22.78], [2.966, 5.031, 22.774], [1.514, 2.518, 22.79], [0.068, 5.029, 22.786]]}, "structure_relaxed_in_r2scan": {"lattice_angstrom": [[8.692, 0.0, 0.0], [-4.346, 7.528, 0.0], [0.962, -2.963, 41.566]], "species": ["Au", "Au", "Au", "Au", "Au", "Au", "Au", "Au", "Au", "Au", "Au", "Au", "Au", "Au", "Au", "Au", "Au", "Au", "Cd", "Cd", "Cd", "Au", "Se", "Se", "Se", "Se", "Cd", "Cd", "Cd", "Cd", "Se", "Se", "Se", "Se", "Cd", "Cd", "Cd", "Cd", "Se", "Se", "Se", "Se", "Cd", "Cd", "Cd", "Cd", "Se", "Se", "Se", "Se", "Cd", "Cd", "Cd", "Cd", "Se", "Se", "Se", "Se", "Cd", "Cd", "Cd", "Cd", "Se", "Se", "Se", "Se", "Cd", "Cd", "Cd", "Cd", "Se", "Se", "Se", "Se", "Cd", "Cd", "Cd", "Cd", "Au", "Au", "Au", "Au", "Au", "Au", "Au", "Au", "Au", "Au", "Au", "Au", "Au", "Au", "Au", "Au", "Au", "Au", "Au", "Au", "Au", "Au", "Au", "Au", "Au", "Au", "Au", "Au", "Au", "Au", "Au", "Au", "Au", "Au", "Au", "Au"], "cartesian_positions_angstrom": [[2.104, 6.27, -16.485], [6.459, 3.753, -16.48], [5.008, 6.259, -16.457], [7.889, 1.25, -16.478], [4.988, 1.254, -16.441], [3.567, 3.735, -16.462], [0.642, 3.749, -16.47], [2.108, 1.251, -16.447], [-0.802, 6.258, -16.443], [2.187, 4.614, -14.078], [0.762, 7.059, -14.018], [5.047, 4.562, -14.033], [6.516, 2.007, -13.974], [0.669, 2.063, -14.049], [3.58, 7.051, -14.007], [-2.2, 7.011, -14.03], [-0.662, 4.588, -13.912], [3.666, 2.091, -13.877], [6.463, 3.719, -11.838], [1.935, 3.118, -11.833], [3.649, 0.164, -11.812], [0.707, 0.418, -11.808], [0.035, 0.024, -9.39], [2.152, 3.766, -9.299], [4.333, -0.012, -9.29], [6.5, 3.756, -9.251], [2.215, 6.302, -8.451], [4.303, 2.494, -8.398], [-2.209, 6.298, -8.392], [0.002, 2.476, -8.394], [2.173, 6.273, -5.757], [4.346, 2.509, -5.757], [-2.173, 6.273, -5.757], [0.0, 2.509, -5.757], [0.0, 0.0, -4.877], [6.519, 3.764, -4.877], [0.0, 7.528, -4.877], [2.173, 3.764, -4.877], [0.0, 0.0, -2.212], [6.519, 3.764, -2.212], [0.0, 7.528, -2.212], [2.173, 3.764, -2.212], [2.173, 6.273, -1.332], [4.346, 2.509, -1.332], [-2.173, 6.273, -1.332], [0.0, 2.509, -1.332], [2.173, 6.273, 1.332], [4.346, 2.509, 1.332], [-2.173, 6.273, 1.332], [0.0, 2.509, 1.332], [0.0, 0.0, 2.212], [6.519, 3.764, 2.212], [0.0, 7.528, 2.212], [2.173, 3.764, 2.212], [0.0, 0.0, 4.877], [6.519, 3.764, 4.877], [0.0, 7.528, 4.877], [2.173, 3.764, 4.877], [2.173, 6.273, 5.757], [4.346, 2.509, 5.757], [-2.173, 6.273, 5.757], [0.0, 2.509, 5.757], [2.181, 6.269, 8.403], [4.353, 2.503, 8.415], [-2.173, 6.268, 8.406], [0.002, 2.5, 8.405], [2.173, 3.76, 9.296], [0.007, 7.512, 9.301], [-2.159, 3.76, 9.311], [4.352, 7.521, 9.314], [2.138, 3.774, 11.95], [-0.013, 7.496, 11.955], [4.321, 7.528, 11.966], [-2.156, 3.782, 11.966], [4.334, 2.508, 12.766], [-0.009, 2.501, 12.988], [-2.203, 6.292, 12.993], [2.154, 6.27, 12.987], [-4.317, 7.539, 15.41], [0.021, 5.036, 15.422], [1.472, 2.516, 15.445], [2.926, 5.033, 15.446], [-1.431, 7.544, 15.455], [5.819, 0.022, 15.463], [-2.877, 5.037, 15.464], [-1.432, 2.522, 15.47], [4.363, 2.522, 15.524], [1.489, 0.848, 17.927], [4.385, 5.869, 17.924], [7.292, 0.843, 17.927], [2.925, 3.365, 17.934], [5.842, 3.361, 17.931], [4.386, 0.837, 17.934], [1.486, 5.863, 17.933], [0.041, 3.361, 17.935], [-1.401, 5.863, 17.936], [-2.828, 6.692, 20.319], [0.07, 1.68, 20.316], [2.962, 6.691, 20.318], [-1.382, 4.191, 20.326], [5.858, 1.676, 20.31], [0.064, 6.692, 20.324], [4.408, 4.188, 20.319], [2.961, 1.682, 20.325], [1.516, 4.184, 20.345], [0.11, -0.013, 22.698], [-1.345, 2.495, 22.701], [5.901, -0.014, 22.704], [-2.788, 4.995, 22.721], [4.463, 2.491, 22.713], [3.012, -0.012, 22.719], [3.007, 5.011, 22.723], [1.549, 2.488, 22.731], [0.102, 5.006, 22.729]]}}, {"contact_face": "(111)", "contact_strains_percent": [-2.4, -2.4], "area_angstrom2": 49.1, "formula": "Au42Cd24Se21", "electron_barrier_eV": 0.61, "hole_barrier_eV": 0.8, "interface_energy_J_per_m2": 0.59, "k_mesh": [4, 4, 1], "largest_force_eV_per_angstrom": 0.042, "relaxation_settled": true, "thickest_mixed_layer_angstrom": 0.0, "contact_atoms": 42, "contact_atoms_over_3.6_angstrom_from_the_semiconductors": 28, "structure_from_the_learned_potential": {"lattice_angstrom": [[0.0, 7.528, 0.0], [-6.519, -3.764, 0.0], [-1.092, 2.875, 42.132]], "species": ["Au", "Au", "Au", "Au", "Au", "Au", "Au", "Au", "Au", "Au", "Au", "Au", "Au", "Au", "Cd", "Cd", "Cd", "Se", "Se", "Se", "Cd", "Cd", "Cd", "Se", "Se", "Se", "Cd", "Cd", "Cd", "Se", "Se", "Se", "Cd", "Cd", "Cd", "Se", "Se", "Se", "Cd", "Cd", "Cd", "Se", "Se", "Se", "Cd", "Cd", "Cd", "Se", "Se", "Se", "Cd", "Cd", "Cd", "Se", "Se", "Se", "Cd", "Cd", "Cd", "Au", "Au", "Au", "Au", "Au", "Au", "Au", "Au", "Au", "Au", "Au", "Au", "Au", "Au", "Au", "Au", "Au", "Au", "Au", "Au", "Au", "Au", "Au", "Au", "Au", "Au", "Au", "Au"], "cartesian_positions_angstrom": [[-4.035, 2.276, -16.687], [-5.926, 0.103, -16.622], [-3.095, -0.432, -16.636], [-0.306, 6.56, -16.628], [-1.221, 1.722, -16.622], [-2.178, 4.436, -16.611], [-4.964, -2.547, -16.571], [-4.36, 0.675, -14.273], [-2.468, 2.759, -14.219], [-5.233, 3.341, -14.165], [-1.604, 0.098, -14.119], [-0.572, 4.988, -14.0], [-3.41, 5.465, -13.933], [-6.246, -1.487, -13.777], [-0.052, 0.18, -11.887], [-2.076, 4.053, -11.885], [-4.444, -0.49, -11.867], [-4.345, -0.007, -9.314], [-0.008, 0.005, -9.3], [-2.164, 3.771, -9.307], [-6.509, -1.252, -8.376], [-2.18, 6.271, -8.376], [-4.346, 2.52, -8.395], [-6.519, -1.255, -5.757], [-2.173, 6.273, -5.757], [-4.346, 2.509, -5.757], [-4.346, 0.0, -4.877], [0.0, 0.0, -4.877], [-2.173, 3.764, -4.877], [-4.346, 0.0, -2.212], [0.0, 0.0, -2.212], [-2.173, 3.764, -2.212], [-6.519, -1.255, -1.332], [-2.173, 6.273, -1.332], [-4.346, 2.509, -1.332], [-6.519, -1.255, 1.332], [-2.173, 6.273, 1.332], [-4.346, 2.509, 1.332], [-4.346, 0.0, 2.212], [0.0, 0.0, 2.212], [-2.173, 3.764, 2.212], [-4.346, 0.0, 4.877], [0.0, 0.0, 4.877], [-2.173, 3.764, 4.877], [-6.519, -1.255, 5.757], [-2.173, 6.273, 5.757], [-4.346, 2.509, 5.757], [-6.515, -1.265, 8.409], [-2.166, 6.262, 8.426], [-4.339, 2.502, 8.41], [-4.347, -0.005, 9.284], [-6.505, 3.758, 9.293], [-2.165, 3.745, 9.299], [-4.373, 0.002, 11.955], [-6.475, 3.761, 11.963], [-2.158, 3.713, 11.969], [-2.17, -1.262, 12.698], [-4.328, 2.488, 12.981], [-6.503, -1.279, 12.99], [-3.025, 1.366, 15.432], [-4.878, -0.798, 15.444], [-0.243, 0.833, 15.45], [-3.952, 4.052, 15.446], [-5.815, 1.908, 15.448], [-1.151, 3.53, 15.462], [-2.091, 6.207, 15.498], [-5.159, -2.39, 18.003], [-0.505, 6.755, 18.002], [-6.097, 0.304, 18.008], [-3.309, -0.237, 18.003], [-2.367, 4.595, 18.003], [-1.442, 1.906, 18.008], [-4.231, 2.448, 18.023], [-3.59, -1.847, 20.502], [-4.525, 0.84, 20.517], [-6.387, -1.307, 20.502], [-1.732, 0.302, 20.51], [-5.458, 3.53, 20.504], [-0.799, 5.144, 20.516], [-2.659, 2.992, 20.512], [-4.825, -0.768, 22.996], [-5.757, 1.916, 23.014], [-1.097, 3.533, 23.017], [-2.962, 1.38, 23.006], [-0.169, 0.844, 22.986], [-2.031, 6.219, 23.009], [-3.893, 4.068, 22.982]]}, "structure_relaxed_in_r2scan": {"lattice_angstrom": [[0.0, 7.528, 0.0], [-6.519, -3.764, 0.0], [-1.175, 2.885, 42.047]], "species": ["Au", "Au", "Au", "Au", "Au", "Au", "Au", "Au", "Au", "Au", "Au", "Au", "Au", "Au", "Cd", "Cd", "Cd", "Se", "Se", "Se", "Cd", "Cd", "Cd", "Se", "Se", "Se", "Cd", "Cd", "Cd", "Se", "Se", "Se", "Cd", "Cd", "Cd", "Se", "Se", "Se", "Cd", "Cd", "Cd", "Se", "Se", "Se", "Cd", "Cd", "Cd", "Se", "Se", "Se", "Cd", "Cd", "Cd", "Se", "Se", "Se", "Cd", "Cd", "Cd", "Au", "Au", "Au", "Au", "Au", "Au", "Au", "Au", "Au", "Au", "Au", "Au", "Au", "Au", "Au", "Au", "Au", "Au", "Au", "Au", "Au", "Au", "Au", "Au", "Au", "Au", "Au", "Au"], "cartesian_positions_angstrom": [[-4.034, 2.263, -16.696], [-5.932, 0.095, -16.606], [-3.098, -0.435, -16.64], [-0.304, 6.556, -16.629], [-1.211, 1.709, -16.612], [-2.17, 4.428, -16.622], [-4.949, -2.557, -16.584], [-4.374, 0.698, -14.247], [-2.496, 2.782, -14.238], [-5.254, 3.381, -14.197], [-1.632, 0.113, -14.125], [-0.587, 5.025, -14.02], [-3.428, 5.483, -13.944], [-6.28, -1.458, -13.754], [-0.067, 0.163, -11.912], [-2.052, 4.064, -11.916], [-4.444, -0.548, -11.867], [-4.341, -0.006, -9.311], [-0.011, 0.002, -9.303], [-2.163, 3.768, -9.315], [-6.511, -1.252, -8.393], [-2.181, 6.266, -8.39], [-4.347, 2.521, -8.415], [-6.519, -1.255, -5.757], [-2.173, 6.273, -5.757], [-4.346, 2.509, -5.757], [-4.346, 0.0, -4.877], [0.0, 0.0, -4.877], [-2.173, 3.764, -4.877], [-4.346, 0.0, -2.212], [0.0, 0.0, -2.212], [-2.173, 3.764, -2.212], [-6.519, -1.255, -1.332], [-2.173, 6.273, -1.332], [-4.346, 2.509, -1.332], [-6.519, -1.255, 1.332], [-2.173, 6.273, 1.332], [-4.346, 2.509, 1.332], [-4.346, 0.0, 2.212], [0.0, 0.0, 2.212], [-2.173, 3.764, 2.212], [-4.346, 0.0, 4.877], [0.0, 0.0, 4.877], [-2.173, 3.764, 4.877], [-6.519, -1.255, 5.757], [-2.173, 6.273, 5.757], [-4.346, 2.509, 5.757], [-6.513, -1.26, 8.397], [-2.165, 6.267, 8.411], [-4.336, 2.504, 8.399], [-4.343, -0.004, 9.31], [-6.503, 3.762, 9.31], [-2.162, 3.751, 9.32], [-4.357, 0.008, 11.96], [-6.472, 3.764, 11.959], [-2.149, 3.717, 11.967], [-2.16, -1.265, 12.772], [-4.326, 2.501, 13.037], [-6.49, -1.276, 13.034], [-3.03, 1.368, 15.44], [-4.895, -0.798, 15.474], [-0.255, 0.833, 15.475], [-3.962, 4.047, 15.479], [-5.82, 1.901, 15.467], [-1.164, 3.528, 15.478], [-2.101, 6.211, 15.552], [-5.134, -2.389, 18.021], [-0.479, 6.763, 18.015], [-6.072, 0.311, 18.02], [-3.285, -0.227, 18.021], [-2.345, 4.594, 18.017], [-1.415, 1.915, 18.031], [-4.208, 2.449, 18.037], [-3.587, -1.859, 20.484], [-4.53, 0.831, 20.502], [-6.39, -1.32, 20.478], [-1.736, 0.291, 20.49], [-5.458, 3.52, 20.493], [-0.799, 5.133, 20.498], [-2.66, 2.985, 20.496], [-4.843, -0.764, 22.932], [-5.773, 1.917, 22.959], [-1.107, 3.538, 22.95], [-2.972, 1.375, 22.937], [-0.188, 0.84, 22.933], [-2.052, 6.216, 22.955], [-3.907, 4.066, 22.939]]}}], "notes_on_the_results": {"notes": ["the chemical potentials given are in the middle of the range that the two crystals allow; the search could add or remove atoms at those, as if from a reservoir, and the interface energy includes what that gained; had the two crystals been their only source, with pure elements left over, the same cells would give about 0.9 J/m², or less if those elements reacted in turn", "the calculated gap is 0.2 to 0.4 eV narrower than the measured one"]}, "run_times": ["structure search with the learned potential PET-MAD, 2 runs (87 to 114 atoms): 357 to 488 s each on 16 vCPUs (AMD EPYC).", "r²SCAN relaxation in our DFT code, 2 runs (87 to 114 atoms): 107 to 169 s each on 16 vCPUs (Intel Xeon).", "r²SCAN single point in our DFT code (114 atoms): 1,179 s on 16 vCPUs (AMD EPYC).", "r²SCAN single point in our DFT code (87 atoms): 138 s on 16 vCPUs (AMD EPYC)."]}